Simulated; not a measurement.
{"formula": "KCuPaS4", "space_group": "P2_1/m", "property": "electric field gradients and quadrupole couplings", "method": {"name": "r²SCAN", "program": "dft", "known_error": "In our tests on 74 crystals, 83 quadrupole couplings of various elements lay typically 10% from the measured ones, and within 25% four times in five, though small ones can be far off."}, "notes": ["The gradients are for atoms at rest. Vzz is the tensor's principal value of largest size. A coupling is the size of eQVzz/h, for the isotope's tabulated quadrupole moment Q (Stone, IAEA, INDC(NDS)-0833, 2021). A site's number counts its element's sites in the structure's order.", "Spin–orbit coupling is left out, which can move the gradients at and beside Pa. In our tests it moved some heavy elements' by next to nothing, and Bi's in Bi₂Se₃ by over half.", "The remaining notes are on the crystal's structure and ground state.", "Few compounds of Pa have been made, so a missing competing phase is likelier than usual."], "caution": "Some of these results are doubtful; see the notes after them.", "structure": {"cell": {"a": 6.641, "b": 5.644, "c": 8.864, "beta": 107.83}, "sites": [["K", "2e", 0.2476, 0.25, 0.4476], ["Cu", "2e", 0.7394, 0.25, 0.8241], ["Pa", "2e", 0.2322, 0.25, 0.938], ["S", "2e", 0.9309, 0.25, 0.0836], ["S", "2e", 0.9472, 0.25, 0.6667], ["S", "4f", 0.4812, 0.5171, 0.7973]], "relaxed_in": "r²SCAN", "starting_structure": "a calculated one from the Alexandria database"}, "values": {"sites": {"K": {"Vzz_1e21_V_per_m2": 1.1, "asymmetry": 0.56, "isotope": "39K", "quadrupole_coupling_size_MHz": 1.6, "highest_NQR_line_MHz": 0.842}, "Cu": {"Vzz_1e21_V_per_m2": -4.5, "asymmetry": 0.87, "Vzz_axis": "at 19° to its shortest bond (to S)", "isotope": "63Cu", "quadrupole_coupling_size_MHz": 24.0, "highest_NQR_line_MHz": 13.4}, "Pa": {"Vzz_1e21_V_per_m2": null}, "S1": {"Vzz_1e21_V_per_m2": -3.53, "asymmetry": 0.22, "isotope": "33S", "quadrupole_coupling_size_MHz": 5.93, "highest_NQR_line_MHz": 2.99}, "S2": {"Vzz_1e21_V_per_m2": 5.34, "asymmetry": 0.24, "isotope": "33S", "quadrupole_coupling_size_MHz": 8.95, "highest_NQR_line_MHz": 4.52}, "S3": {"Vzz_1e21_V_per_m2": 13.1, "asymmetry": 0.27, "isotope": "33S", "quadrupole_coupling_size_MHz": 21.9, "highest_NQR_line_MHz": 11.1}}}, "ground_state": {"method": "r²SCAN", "program": "dft", "energy_above_hull_meV_per_atom": 27, "magnetic_order": "none"}, "notes_on_the_results": {"notes": ["In 10²¹ V/m², Vzz comes out as +32.4 (asymmetry 0.46) at Pa. That isn't given as a value, since the f shell may be partly filled, and this calculation can't be relied on for which of its orbitals are filled.", "By Löwdin's projections, Cu's d orbitals hold 9.65 electrons, and dxy + dx²−y² − (dxz + dyz)/2 − dz² is −0.05, with z along the axis of Vzz. These counts move charge from anions to cations, so they compare only between sites with like neighbours, and to about 0.03 electron. A positive imbalance makes Vzz more positive, but uneven p orbitals, which aren't counted, often outweigh it.", "At K, S1, S2 and S3, a coarser mesh of k-points may change the gradient by up to a quarter, or by 0.04 × 10²¹ V/m² where it is small.", "Where the asymmetry is near 1, Vzz's sign and axis say little."]}, "run_times": {"this_property": ["r²SCAN single point with electric field gradients, 2 runs (14 atoms): 34 s (576 k-points) and 44 s (288 k-points) on 16 vCPUs.", "r²SCAN single point (14 atoms, 288 k-points): 56 s on 16 vCPUs (Intel Xeon).", "Together these used 36 vCPU-minutes."]}}